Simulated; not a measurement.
{"formula": "Ba2ScMoO6", "space_group": "I4/mmm", "property": "orbital make-up of the electronic states", "method": {"name": "r²SCAN+U (U = 2.7 eV on Mo), with Löwdin's projections of the states", "program": "our DFT code", "known_error": "In our tests on eleven compounds of Cr to Ni, VASP's U, which acts on other orbitals than our DFT code's, gave the d states 1 to 9 points more of the valence edge, in one made the lowest empty state another band's, and moved the d states' centre up by up to 0.4 eV and the anion's p down by up to 0.6 in the five where those were compared, while another choice of orbitals often changes a share by 10 to 60% of itself."}, "notes": ["Our DFT code projects the states on free atoms' orbitals, made orthogonal by Löwdin's method, and our own script averages over energy, so counts and shares are approximate.", "A shell's centre is the mean energy of the middle 80% of its filled states, over all its element's atoms, and its marks are the means around their 10% and 90% points. Its count includes its share of the bonds, so a formally empty shell has one too.", "What a shell has below the lowest energy that is counted, as in the 2s bands of N, O and F, is left out, so its count can be short.", "Energies are from the valence-band top, and states are counted down to −12 eV, or −17 for Ba 5p. A shell may have gaps between its marks, so its centre is a mean and needn't be a level. Weight in a distant band can pull a mark far out, and the centre too.", "The U lowers the filled states of the shell that it acts on and raises the empty ones, so these figures depend on its size.", "The shares of the highest filled and the lowest empty state are means over any states that are degenerate with them. Those within 0.3 eV can differ, since a flatter band nearby can outweigh that state.", "The rest of the states lies in shells that aren't named, such as most elements' outer s, or in no orbital, as between the atoms. Most metals' empty p shells aren't projected on, so their neighbours' counts and shares take in part of that weight.", "The empty d shell of Ba is projected on for the shares, and not for the counts.", "The d shells of Ba and Sc are wide enough to take in part of the neighbours' states, so their weight in the filled states can be too high.", "These states are calculated without spin–orbit coupling, which would split Ba 5p.", "The remaining notes are on the crystal's structure and ground state.", "The gap in r²SCAN+U may be too narrow, but a U on Mo or W can also open a gap in a crystal that is really a metal.", "r²SCAN+U can choose the wrong magnetic order, or give one to a crystal that really has none.", "A U can give moments to a compound with one d electron that really has none, as it does the metal SrVO₃, and VO₂, whose ions really pair.", "With a U, an order of the d orbitals can distort a crystal far more than it really does."], "caution": "The crystal's structure or ground state is in some doubt; see the notes after the results.", "structure": {"cell": {"a": 5.835, "c": 8.093}, "sites": [["Ba", "4d", 0, 0.5, 0.25], ["Sc", "2a", 0, 0, 0], ["Mo", "2b", 0, 0, 0.5], ["O", "4e", 0, 0, 0.264], ["O", "8h", 0.2548, 0.2548, 0]], "relaxed_in": "r²SCAN+U (U = 2.7 eV on Mo)", "starting_structure": "a calculated one from the Open Quantum Materials Database"}, "values": {"filled_shells": {"Ba 5p": {"electrons_per_atom": 5.9, "centre_eV": -11.98, "lower_mark_eV": -12.3, "upper_mark_eV": -10.7}, "Sc 3d": {"electrons_per_atom": 1.2, "centre_eV": -4.0, "lower_mark_eV": -5.8, "upper_mark_eV": -2.4}, "Mo 4d": {"electrons_per_atom": 3.5, "centre_eV": -4.94, "lower_mark_eV": -6.2, "upper_mark_eV": -1.2}, "O 2p": {"electrons_per_atom": 5.0, "centre_eV": -3.5, "lower_mark_eV": -5.5, "upper_mark_eV": -2.1}}, "shares_within_0.3_eV_of_the_valence_band_top_percent": {"O 2p": 48, "Mo 4d": 44, "Ba 5d": 4, "Sc 3d": 2, "the rest": 3}, "shares_within_0.3_eV_of_the_conduction_band_bottom_percent": {"Mo 4d": 61, "O 2p": 16, "Sc 3d": 16, "Ba 5d": 5, "the rest": 2}, "shares_of_the_highest_filled_state_percent": {"O 2p": 51, "Mo 4d": 42, "Ba 5d": 2, "Sc 3d": 2, "the rest": 3}, "shares_of_the_lowest_empty_state_percent": {"Mo 4d": 65, "Sc 3d": 17, "O 2p": 11, "Ba 5d": 5, "the rest": 2}}, "ground_state": {"method": "r²SCAN+U", "program": "our DFT code", "energy_above_hull_meV_per_atom": 0, "magnetic_order": "antiferromagnetic"}, "notes_on_the_results": {"notes": ["The highest energy at which Ba 5p holds most of the states is −11.65 eV, and the next band begins 4.90 eV above that.", "The remaining notes are on the crystal's structure and ground state.", "The crystal's relaxation began in space group Fm-3m with 10 atoms in the primitive cell, and didn't keep that symmetry.", "Against the structure on which the magnetic orders were first compared, the lowest one's relaxation strains the crystal by up to 1.4% and shifts atoms by up to 0.05 Å.", "The electrons with a U may settle in several states, and this is the lowest that a search found in this cell."]}, "run_times": {"this_property": ["Our DFT code, r²SCAN+U single point with density of states, 2 runs (40 atoms, 54 k-points, 360-point k-mesh for the density of states, spin-polarised): 8.9 to 10 min each on 16 vCPUs (AMD EPYC).", "Of these, the runs added for the analysis of the shells (methods run: r²SCAN+U) used 2.8 vCPU-hours.", "Of these, the runs added for the analysis of the band edges (methods run: r²SCAN+U) used 2.4 vCPU-hours.", "A calculation may also rest on runs that weren't added for it."]}}